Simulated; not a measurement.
{"material": "amorphous Ti₉₀Si₁₀ oxide", "nominal_atomic_percent": {"O": 66.67, "Si": 3.33, "Ti": 30.0}, "how_its_cells_were_made": "The learned potential PET-MAD-S 1.6 cooled 6 melts of about 100 atoms (starting temperature 2800 to 3300 K) at 62 to 73 K/ps, with its pressure corrected to DFT's, to 45% of their starting temperature, and then to 300 K in a few ps. VASP, in r²SCAN+rVV10 without spin, then relaxed each glass's atoms and volume at 0 K. Springs kept the hot anions from pairing. So fast a quench leaves more disorder than a real glass has, and the composition may really crystallise or unmix.", "cell": "Number 3 of 6. One cell's values scatter about the glass's.", "atoms_in_the_cell": {"O": 66, "Si": 3, "Ti": 30}, "structure": {"method": "A learned potential's quench, last relaxed in r²SCAN+rVV10 by our DFT code.", "cubic_cell_side_angstrom": 10.402, "positions_angstrom": {"O": [[0.59, 8.62, 7.78], [2.12, 4.08, 4.9], [1.75, 0.26, 1.74], [8.11, 1.82, 7.57], [9.08, 0.73, 4.42], [3.02, 8.15, 4.95], [6.76, 6.09, 7.29], [7.28, 9.92, 6.99], [9.46, 6.53, 7.2], [5.14, 8.42, 6.37], [0.93, 7.22, 2.02], [5.15, 6.39, 4.17], [2.47, 3.22, 2.03], [6.96, 2.65, 0.06], [2.27, 6.16, 7.73], [8.2, 4.22, 7.95], [2.99, 8.41, 2.49], [4.62, 5.33, 6.33], [4.16, 6.34, 1.1], [3.05, 4.2, 9.76], [4.11, 1.01, 3.29], [2.97, 1.29, 8.48], [9.58, 1.58, 1.8], [9.18, 6.52, 3.86], [10.28, 3.92, 3.31], [9.0, 4.08, 0.94], [4.15, 1.32, 0.43], [3.47, 9.03, 0.15], [0.55, 8.94, 3.63], [10.06, 3.26, 5.71], [8.02, 9.01, 3.09], [9.18, 6.78, 1.21], [4.71, 3.53, 3.97], [0.47, 3.99, 8.27], [10.09, 9.28, 1.19], [1.16, 1.71, 4.12], [3.01, 3.46, 7.36], [2.94, 5.91, 3.23], [5.06, 3.94, 1.09], [8.74, 0.31, 9.67], [5.74, 2.76, 6.16], [0.87, 6.81, 5.29], [9.92, 5.99, 9.5], [1.27, 7.43, 10.09], [7.47, 4.69, 5.25], [6.8, 0.35, 1.79], [0.5, 1.54, 7.84], [4.72, 6.63, 8.91], [7.54, 7.82, 5.38], [4.22, 0.86, 5.94], [7.59, 2.99, 2.99], [5.49, 1.29, 8.62], [1.24, 10.11, 9.77], [5.3, 3.79, 8.42], [6.13, 8.04, 1.33], [7.61, 7.75, 9.09], [6.7, 0.72, 4.42], [9.59, 9.2, 5.72], [5.42, 8.91, 3.44], [1.1, 5.01, 0.91], [3.21, 9.36, 7.89], [5.77, 9.4, 9.36], [6.97, 5.59, 10.13], [0.84, 2.3, 0.02], [1.71, 10.25, 6.0], [7.14, 5.42, 2.55]], "Si": [[0.8, 3.25, 4.52], [0.28, 6.4, 0.59], [6.56, 9.25, 2.36]], "Ti": [[7.82, 9.74, 5.31], [8.21, 6.08, 8.68], [5.29, 2.74, 10.09], [6.67, 4.26, 6.94], [4.13, 10.24, 9.44], [8.33, 4.76, 3.7], [1.76, 2.88, 8.79], [1.44, 10.25, 7.94], [7.11, 4.37, 1.05], [1.83, 8.88, 1.02], [0.44, 0.04, 4.65], [9.5, 8.01, 2.46], [0.73, 6.92, 8.24], [3.04, 1.48, 1.95], [5.19, 1.75, 4.55], [7.33, 0.51, 8.5], [3.61, 9.42, 6.08], [9.63, 2.91, 7.41], [3.24, 4.78, 1.14], [4.51, 7.39, 2.65], [4.36, 2.22, 7.35], [3.8, 5.29, 8.12], [8.04, 1.3, 2.88], [5.98, 7.58, 9.86], [9.54, 7.33, 5.57], [5.94, 6.97, 5.78], [0.13, 3.39, 1.42], [10.19, 0.5, 0.32], [1.82, 7.36, 3.83], [3.79, 4.86, 4.63]]}}, "density": {"method": "The volume that VASP's r²SCAN+rVV10 gave after the learned potential's quench.", "known_error": "It was 4% from the measured density (root mean square) in 45 oxide glasses and dense films.", "g_per_cm3": 3.8}, "thermal_conductivity": {"method": "Calculated by the harmonic theory of Allen and Feldman, in r²SCAN+rVV10 without spin, by our plane-wave PAW DFT code. That relaxed the cell's atoms again at its volume, to 0.003 eV/Å, and found its force constants by perturbation theory, at 500 eV and Γ. They were interpolated to 4×4×4 wavevectors, with the long-ranged forces of the Born charges. A mode's diffusivity sums its couplings to the others by the heat flux, and we gave that sum's delta function a Gaussian's standard deviation of 1.2 meV, which is four spacings of the lower half of the modes. The modes have Bose–Einstein statistics, and the structure is frozen at every temperature. Anharmonicity, the long free paths of sound waves, any electrons' heat and a film's interfaces are left out.", "known_error": "It usually reads low, and it failed its check on films. For about 55 bulk oxide glasses at room temperature, it gave a median 0.8 of the measured value, and 0.65 to 1.1 for eight in ten. About a quarter of those were measured as diffusivities, which we multiplied by our own heat capacities. For 19 oxide and nitride films the median was 0.8 too, but that range was 0.5 to 1.6, and it predicted the changes between one laboratory's films no better than assuming none. In–Zn and In–Ga–Zn oxides read 0.45 to 0.75, and no oxide of Hf or Zr could be checked. Other temperatures are nearly unchecked, and the cold values can be much lower still, as Si₃N₄'s was at 100 K.", "at_300_k_w_per_m_k": 1.16, "along_x_y_and_z_at_300_k_w_per_m_k": [1.15, 1.14, 1.19], "by_temperature_w_per_m_k": {"100 K": 0.525, "150 K": 0.767, "200 K": 0.943, "250 K": 1.07, "300 K": 1.16, "400 K": 1.28, "500 K": 1.35, "600 K": 1.39}}, "dielectric_response": {"method": "Perturbation theory in r²SCAN+rVV10 by our DFT code, on a shifted 2×2×2 mesh, with the ions' part from the harmonic modes at Γ. One soft mode can dominate that part in a cell.", "known_error": "These weren't themselves checked against measurements. In 356 oxide cells both constants were a median 2% above those of a method in VASP, whose static constant erred by about 25% against measured oxides. That one was 1.6 to 1.8 times too high for five of nine films with much La or Zr, and only 0.4 to 0.6 of the four highest measured constants, those of Nb₂O₅, SrTa₂O₆, LaLuO₃ and a bismuth borate.", "electronic_dielectric_constant": 5.3, "static_dielectric_constant": 27.3, "mean_born_charges_e": {"O": -2.59, "Si": 4.01, "Ti": 5.3}}, "run_times": ["r²SCAN+rVV10 relaxation, perturbation theory with a field and Allen–Feldman sums in our DFT code (99 atoms): 442 s on 16 vCPUs (AMD EPYC)."]}